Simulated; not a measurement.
{"formula": "YTa2Fe9", "space_group": "R-3m", "property": "relaxed structure and formation energy", "method": {"name": "r²SCAN", "program": "dft", "known_error": "On magnetic metals in our tests, it missed measured formation enthalpies by 0.08 eV per atom and volumes by 2% on average. Its competing phases and elements may have used any of our builds. Put on one zero, their energies agreed within 0.13 meV per atom in nine of ten, but about one magnetic run in fifty ended in another state."}, "notes": ["A learned potential took the relaxation's first steps, and DFT finished it. No distortion of lower symmetry was looked for, except any that an order of spins or orbitals brings, so the crystal may be unstable against one.", "The values with spin–orbit coupling rest on a further run, with no atom moved and the spins started along c. All the others leave it out.", "The hull is built from a list of measured and predicted phases of these elements, in the same method. Most of those were relaxed by a learned potential and then loosely by DFT, which in a few left the potential's cell as it was.", "In our tests the cohesive energies of 22 transition metals missed by 0.4 eV per atom on average, and a compound carries its elements' errors in proportion.", "The states at the Fermi level are averaged over about 0.1 eV.", "A label such as Fe1 counts that element's sites, in the structure's order.", "The formation energy is relative to hcp Y (ferromagnetic in r²SCAN, unlike the real metal; the moments lower that metal by about 40 meV per Y atom), bcc Ta and ferromagnetic bcc Fe.", "Our list of phases has no other structure of this formula, so none was compared.", "r²SCAN puts the magnetic metals Cr, Fe and Co too low in energy beside many of their compounds, so one that has been made can seem unstable, most of all where that element is among its competing phases. In our tests, the formation energies of CoSb, Co₂P, Zr₂Co, HfCo₂, FeGe, FeSi and Cr₃Si lay about 0.1 to 0.2 eV per atom above measured ones, but those of Pt's alloys with Cr or Fe (CrPt₃, FePt, FePt₃ and Fe₃Pt) lay about as far below.", "r²SCAN can give a metal moments that are too large, or that the real one lacks, and can choose the wrong order."], "values": {"formation_energy_eV_per_atom": -0.042, "energy_above_hull_meV_per_atom": 7, "cohesive_energy_eV_per_atom": 5.21, "band_gap_eV": 0.0, "states_at_fermi_level_per_eV_per_atom": 0.49, "unenhanced_sommerfeld_coefficient_mJ_per_K2_per_mol_of_atoms": 1.16, "density_g_per_cm3": 9.52, "volume_Å3_per_atom": 13.86, "magnetic_order": "ferrimagnetic", "kind_of_order_is_decided_in_this_method": true, "net_moment_μB_per_formula_unit": 18.34, "formation_energy_with_spin_orbit_eV_per_atom": -0.044, "band_gap_with_spin_orbit_eV": 0.0, "states_at_fermi_level_with_spin_orbit_per_eV_per_atom": 0.48, "dimensions_of_bonding": 3, "is_polar": false, "nearest_neighbours_Å": {"Fe–Fe": 2.39, "Ta–Fe": 2.81, "Y–Fe": 2.85}, "neighbours": {"Y": "18 Fe (6 at 2.85 and 12 at 3.20 Å) and 2 Ta at 3.42 Å", "Ta": "12 Fe (3 at 2.81, 6 at 2.83 and 3 at 2.90 Å), 3 Ta at 3.04 Å and 1 Y at 3.42 Å", "Fe1": "6 Fe at 2.39 Å and 6 Ta at 2.90 Å [icosahedron]", "Fe2": "9 Fe (3 at 2.48, 3 at 2.49 and 3 at 2.85 Å) and 3 Y at 2.85 Å", "Fe3": "7 Fe at 2.39 to 2.49 Å, 3 Ta (1 at 2.81 and 2 at 2.83 Å) and 2 Y at 3.20 Å [icosahedron]"}, "lowest_mixture_of_other_formulas": [{"formula": "TaFe2", "space_group": "P6_3/mmc", "share_of_atoms": 0.403, "formation_energy_eV_per_atom": -0.083, "structure_is_from": "the Materials Project"}, {"formula": "Y6Fe23", "space_group": "Fm-3m", "share_of_atoms": 0.403, "formation_energy_eV_per_atom": -0.017, "structure_is_from": "the Materials Project"}, {"formula": "TaFe5", "space_group": "F-43m", "share_of_atoms": 0.194, "formation_energy_eV_per_atom": -0.043, "structure_is_from": "Alexandria"}], "energy_above_that_mixture_meV_per_atom": 7}, "structure": {"cell": {"a": 4.933, "c": 23.681}, "sites": [["Y", "3a", 0, 0, 0], ["Ta", "6c", 0, 0, 0.1445], ["Fe", "3b", 0, 0, 0.5], ["Fe", "6c", 0, 0, 0.3333], ["Fe", "18h", 0.1652, 0.8348, 0.2473]], "relaxed_in": "r²SCAN", "before_relaxation": {"source": "a calculated one from the Alexandria database", "space_group": "R-3m", "cell": {"a": 4.903, "c": 23.576}, "sites": [["Y", "3a", 0, 0, 0], ["Ta", "6c", 0, 0, 0.1441], ["Fe", "3b", 0, 0, 0.5], ["Fe", "6c", 0, 0, 0.3335], ["Fe", "18h", 0.1645, 0.8355, 0.2467]]}}, "notes_on_the_results": {"notes": ["The relaxed crystal is itself among the listed phases, one from Alexandria."]}, "run_times": {"relaxation_and_ground_state": ["The learned potential PET-OMat, first guess at the structure, which DFT may not use (12 atoms): 7 s on 4 vCPUs (Intel Xeon).", "r²SCAN single point, 3 runs (12 atoms, spin-polarised): from 50 s (64 k-points) to 74 s (256 k-points, light settings) on 4 vCPUs (Intel Xeon), summing to 3.2 min.", "r²SCAN relaxation, 3 runs (spin-polarised, 6 steps): from 33 s (12 atoms, 256 k-points) to 2.4 min (24 atoms, 128 k-points) on 4 vCPUs, summing to 3.5 min.", "r²SCAN single point, 19 runs: from 6 s (12 atoms, 256 k-points, light settings) to 2.8 min (12 atoms, 256 k-points, spin-polarised, light settings) on 4 vCPUs, summing to 12 min.", "r²SCAN single point (24 atoms, 128 k-points, spin-polarised, light settings): 28 s on 16 vCPUs (AMD EPYC).", "r²SCAN single point with band energies (12 atoms, 500 k-points, bands at 150 k-points, spin-polarised): 78 s on 4 vCPUs (Intel Xeon Platinum 8375C).", "r²SCAN single point with density of states (12 atoms, 108 k-points, 864-point k-mesh for the density of states, spin-polarised): 58 s on 4 vCPUs (Intel Xeon Platinum 8124M).", "r²SCAN+SOC single point with density of states (12 atoms, 108 k-points, 864-point k-mesh for the density of states): 1.9 min on 4 vCPUs (Intel Xeon 6975P-C).", "Together these used 1.7 vCPU-hours."]}}